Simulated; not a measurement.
{"formula": "MnSe2O5", "space_group": "Pbcn", "property": "electronic permittivity and Born charges", "method": {"name": "HSE06 perturbation theory, with the ions held, on the structure from r²SCAN+U (U = 1.7 eV on Mn), in its magnetic order", "program": "dft", "known_error": "In our tests of HSE06 on 15 magnetic insulators, beside four in which it gave no value or didn't finish, the electronic permittivity was typically 6% from the measured one, and no crystal's mean error was much over 10%, except in two compounds of Eu, whose values were 20 and 51% too high."}, "notes": ["The indices and the reflectance, at normal incidence, hold well below the gap and above the vibrations, and the polarisability is by Clausius and Mossotti's relation. A single permittivity is a mean over directions, and the single index and the reflectance follow from the mean electronic permittivity. The principal indices are listed lowest first, and the birefringence is their spread.", "Tensors have x along a and y in the plane of a and b, and a Born tensor is that of the atom at its site's listed position, with a row for each direction of the field. An element's sites are numbered in the structure's order.", "The structure's stability wasn't tested in HSE06.", "The remaining notes are on the crystal's structure and ground state.", "In our tests on oxides of divalent Mn or Ni, the gap in r²SCAN with a U was mostly too narrow, by up to 1.8 eV.", "r²SCAN+U can choose the wrong magnetic order, or give one to a crystal that really has none."], "structure": {"cell": {"a": 6.855, "b": 10.656, "c": 6.306}, "sites": [["Mn", "4c", 0, 0.0584, 0.25], ["Se", "8d", 0.1295, 0.3445, 0.0375], ["O", "4c", 0, 0.4288, 0.25], ["O", "8d", 0.1641, 0.0681, 0.546], ["O", "8d", 0.1952, 0.2128, 0.1604]], "relaxed_in": "r²SCAN+U (U = 1.7 eV on Mn)", "starting_structure": "a measured one from the Crystallography Open Database"}, "values": {"electronic_permittivity": 3.49, "refractive_index": 1.87, "principal_refractive_indices": [1.835, 1.875, 1.896], "birefringence": 0.061, "reflectance_below_the_gap": 0.092, "electronic_polarisability_Å3_per_formula_unit": 12.5, "electronic_permittivity_tensor": [[3.59, 0, 0], [0, 3.51, 0], [0, 0, 3.37]], "born_charges_e": [{"site": "Mn", "mean": 2.67, "tensor": [[2.62, 0, 0.1], [0, 2.95, 0], [0.32, 0, 2.45]]}, {"site": "Se", "mean": 3.01, "tensor": [[3.21, -0.37, -1.19], [0.06, 3.02, 0], [-1.05, 0.02, 2.79]]}, {"site": "O1", "mean": -1.94, "tensor": [[-1.95, 0, 2.32], [0, -1.24, 0], [0.96, 0, -2.62]]}, {"site": "O2", "mean": -1.78, "tensor": [[-2.35, -0.9, -0.01], [-1.14, -1.72, 0.3], [-0.7, -0.2, -1.26]]}, {"site": "O3", "mean": -1.6, "tensor": [[-1.2, 0.13, -0.15], [0.33, -2.15, 0.97], [-0.16, 0.48, -1.45]]}]}, "ground_state": {"method": "r²SCAN+U", "program": "dft", "energy_above_hull_meV_per_atom": 0, "magnetic_order": "antiferromagnetic"}, "run_times": {"this_property": ["HSE06 single point (32 atoms, 12 k-points, spin-polarised): 41 s on 16 vCPUs (AMD EPYC).", "HSE06 DFPT permittivity and Born charges with their ground state (32 atoms, 12 k-points, further k-points of its own for the field's response, spin-polarised): 17 min on 32 vCPUs (Intel Xeon).", "Together these used 9.3 vCPU-hours."]}}